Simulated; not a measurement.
{"formula": "BaB2S4", "space_group": "R-3c", "property": "electric field gradients and quadrupole couplings", "method": {"name": "r²SCAN+rVV10", "program": "dft", "known_error": "In our tests on 74 crystals, 83 quadrupole couplings of various elements lay typically 10% from the measured ones, and within 25% four times in five, though small ones can be far off."}, "notes": ["The gradients are for atoms at rest. Vzz is the tensor's principal value of largest size. A coupling is the size of eQVzz/h, for the isotope's tabulated quadrupole moment Q (Stone, IAEA, INDC(NDS)-0833, 2021). A site's number counts its element's sites in the structure's order.", "The remaining notes are on the crystal's structure and ground state.", "The gap in r²SCAN+rVV10 is typically 20 to 30% too narrow, by our tests."], "caution": "Some of these results are doubtful; see the notes after them.", "values": {"sites": {"Ba1": {"Vzz_1e21_V_per_m2": -10.8, "asymmetry": 0.0, "isotope": "137Ba", "quadrupole_coupling_size_MHz": 61.9, "highest_NQR_line_MHz": 30.9}, "Ba2": {"Vzz_1e21_V_per_m2": 5.83, "asymmetry": 0.0, "isotope": "137Ba", "quadrupole_coupling_size_MHz": 33.3, "highest_NQR_line_MHz": 16.6}, "B": {"Vzz_1e21_V_per_m2": 2.47, "asymmetry": 0.28, "Vzz_axis": "at 90° to its shortest bond (to S)", "isotope": "11B", "quadrupole_coupling_size_MHz": 2.43, "highest_NQR_line_MHz": 1.23}, "S1": {"Vzz_1e21_V_per_m2": 9.47, "asymmetry": 0.32, "isotope": "33S", "quadrupole_coupling_size_MHz": 15.9, "highest_NQR_line_MHz": 8.08}, "S2": {"Vzz_1e21_V_per_m2": 8.63, "asymmetry": 0.81, "isotope": "33S", "quadrupole_coupling_size_MHz": 14.5, "highest_NQR_line_MHz": 7.99}}}, "structure": {"cell": {"a": 8.822, "c": 44.863}, "sites": [["Ba", "6a", 0, 0, 0.25], ["Ba", "12c", 0, 0, 0.1506], ["B", "36f", 0.0314, 0.2129, 0.4597], ["S", "36f", 0.0332, 0.2269, 0.5422], ["S", "36f", 0.0374, 0.2796, 0.7971]], "relaxed_in": "r²SCAN+rVV10", "starting_structure": "a calculated one from the Open Quantum Materials Database"}, "ground_state": {"method": "r²SCAN+rVV10", "program": "dft", "energy_above_hull_meV_per_atom": 32, "magnetic_order": "none"}, "notes_on_the_results": {"notes": ["By Löwdin's projections, B's p orbital along the axis of Vzz holds 0.61 electrons, and the two across it 0.84 each on average. These counts move charge from anions to cations, so they compare only between sites with like neighbours, and to about 0.03 electron. In our tests such counts followed large changes of a gradient, but not always those of about 10%.", "Where the asymmetry is near 1, Vzz's sign and axis say little.", "The remaining notes are on the crystal's structure and ground state.", "The crystal lies 32 meV per atom above another structure of this formula, a measured one (COD 1510637) in space group Cc."]}, "run_times": {"this_property": ["r²SCAN+rVV10 single point with electric field gradients (42 atoms, 49 k-points): 20 s on 16 vCPUs (AMD EPYC).", "r²SCAN+rVV10 single point (42 atoms, 49 k-points): 24 s on 16 vCPUs (AMD EPYC).", "Together these used 12 vCPU-minutes."]}}